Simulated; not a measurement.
{"formula": "BaCd2BiSb", "space_group": "P3m1", "property": "band gap", "method": {"name": "HSE06, without phonons or spin–orbit coupling, but for the values that name the coupling", "program": "dft", "known_error": "In our tests on 27 semiconductors to which it gave under 1 eV, HSE06 missed the measured gap by 0.2 eV on average."}, "notes": ["HSE06's band edges were sought on its k-mesh, at points where the ground state's bands lie at or near their edges, and where its own levels pointed to a narrower gap. So a place that symmetry doesn't fix is usually taken from those bands, and is only rough.", "The change that spin–orbit coupling makes to the gap is from HSE06 made self-consistent with it.", "In our tests on 16 gaps under 4 eV, HSE06 with the coupling was 0.2 eV narrower than measured on average, and it can be 1 eV narrower in an ionic crystal.", "Coordinates of k are in the reciprocal axes of the conventional cell."], "caution": "Some of these results are doubtful; see the notes after them.", "structure": {"cell": {"a": 4.844, "c": 8.13}, "sites": [["Ba", "1a", 0, 0, 0], ["Cd", "1b", "1/3", "2/3", 0.3623], ["Cd", "1c", "2/3", "1/3", 0.6222], ["Bi", "1b", "1/3", "2/3", 0.7363], ["Sb", "1c", "2/3", "1/3", 0.2578]], "relaxed_in": "r²SCAN+rVV10", "starting_structure": "a calculated one from the Open Quantum Materials Database"}, "values": {"band_gap_eV": 0.15, "gap_type": "indirect", "valence_top_at": "Γ", "conduction_bottom_at": "near k = (0, 0, 0.19)", "least_direct_gap_eV": 0.21, "least_direct_gap_at": "near k = (0, 0, 0.07)", "band_gap_with_spin_orbit_eV": 0.0}, "ground_state": {"method": "r²SCAN+rVV10", "program": "dft", "energy_above_hull_meV_per_atom": 3, "band_gap_eV": 0.0, "band_gap_with_spin_orbit_eV": 0.0, "magnetic_order": "none"}, "notes_on_the_results": {"notes": ["At their nearest, the two edges' k-points lie 0.15 Å⁻¹ apart.", "With the coupling, any gap is under 0.05 eV.", "The remaining notes are on the crystal's structure and ground state.", "The ground state's bands, in r²SCAN+rVV10, touch or overlap only slightly, and that functional can close a real gap."]}, "run_times": {"this_property": ["HSE06 single point with band energies, 5 runs (5 atoms, 144 k-points): from 12 s (bands at 1 k-point) to 64 s (bands at 9 k-points) on 16 vCPUs, summing to 3.8 min.", "HSE06+SOC single point with band energies (5 atoms, 144 k-points, bands at 2 k-points): 2.6 min on 16 vCPUs (AMD EPYC).", "Together these used 1.7 vCPU-hours."]}}